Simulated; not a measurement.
{"formula": "Ba3CrN3", "space_group": "Cmcm", "property": "relaxed structure and formation energy", "method": {"name": "r²SCAN", "program": "dft", "known_error": "On magnetic metals in our tests, it missed measured formation enthalpies by 0.08 eV per atom and volumes by 2% on average. Its competing phases and elements may have used any of our builds. Put on one zero, their energies agreed within 0.13 meV per atom in nine of ten, but about one magnetic run in fifty ended in another state."}, "notes": ["A learned potential took the relaxation's first steps, and DFT finished it. No distortion of lower symmetry was looked for, except any that an order of spins or orbitals brings, so the crystal may be unstable against one.", "The hull is built from a list of measured and predicted phases of these elements, in the same method. Most of those were relaxed by a learned potential and then loosely by DFT, which in a few left the potential's cell as it was.", "In our tests the cohesive energies of 22 transition metals missed by 0.4 eV per atom on average, and a compound carries its elements' errors in proportion.", "The states at the Fermi level are averaged over about 0.1 eV.", "A label such as Ba1 counts that element's sites, in the structure's order.", "The formation energy is relative to bcc Ba, antiferromagnetic bcc Cr and N₂ molecules."], "caution": "Some of these results are doubtful; see the notes after them.", "structure": {"cell": {"a": 9.045, "b": 11.136, "c": 5.839}, "sites": [["Ba", "4c", 0, 0.1105, 0.25], ["Ba", "8g", 0.1999, 0.3823, 0.25], ["Cr", "4c", 0, 0.7067, 0.25], ["N", "4c", 0, 0.8659, 0.25], ["N", "8g", 0.1718, 0.6375, 0.25]], "relaxed_in": "r²SCAN", "before_relaxation": {"source": "a guess, made by putting other elements into another crystal's structure, and relaxing or resizing it with learned potentials", "space_group": "Cmcm", "cell": {"a": 9.12, "b": 11.287, "c": 5.744}, "sites": [["Ba", "4c", 0, 0.1096, 0.25], ["Ba", "8g", 0.2002, 0.3832, 0.25], ["Cr", "4c", 0, 0.7074, 0.25], ["N", "4c", 0, 0.8643, 0.25], ["N", "8g", 0.171, 0.6395, 0.25]]}}, "values": {"formation_energy_eV_per_atom": -0.816, "energy_above_hull_meV_per_atom": 125, "cohesive_energy_eV_per_atom": 4.24, "band_gap_eV": 0.0, "states_at_fermi_level_per_eV_per_atom": 0.37, "unenhanced_sommerfeld_coefficient_mJ_per_K2_per_mol_of_atoms": 0.87, "density_g_per_cm3": 5.71, "volume_Å3_per_atom": 21.0, "magnetic_order": "antiferromagnetic", "kind_of_order_is_decided_in_this_method": false, "net_moment_μB_per_formula_unit": 0.0, "dimensions_of_bonding": 3, "is_polar": false, "nearest_neighbours_Å": {"Cr–N": 1.73, "Ba–N": 2.72}, "neighbours": {"Ba1": "5 N (1 at 2.72, 2 at 2.93 and 2 at 2.98 Å) [BaN₅ square pyramid]", "Ba2": "5 N at 2.72 to 2.96 Å", "Cr": "3 N (2 at 1.73 and 1 at 1.77 Å) [CrN₃ trigonal plane]", "N1": "1 Cr at 1.77 Å and 5 Ba (3 at 2.72 and 2 at 2.93 Å)", "N2": "1 Cr at 1.73 Å and 5 Ba at 2.85 to 2.98 Å"}, "shortest_distances_of_other_pairs_Å": {"Ba–Cr": 3.35, "Ba–Ba": 3.53}, "lowest_mixture_of_other_formulas": [{"formula": "Ba2CrN3", "space_group": "P-1", "share_of_atoms": 0.857, "formation_energy_eV_per_atom": -1.045, "structure_is_by_analogy": true}, {"formula": "Ba", "share_of_atoms": 0.143}], "energy_above_that_mixture_meV_per_atom": 80}, "notes_on_the_results": {"notes": ["Through its 5 N, Ba1 shares edges with 8 Ba, and corners with 4 Ba (Ba–N–Ba 73 to 170°) and 5 Cr. Through its 5 N, Ba2 shares edges with 7 Ba and 1 Cr, and corners with 6 Ba (Ba–N–Ba 73 to 172°) and 3 Cr. Through its 3 N, Cr shares edges with 2 Ba, and corners with 11 Ba.", "The crystal lies 125 meV per atom above another structure of this formula, one from the Materials Project in space group P6_3/m. That structure has a formation energy of −0.940 eV per atom and 23.4 Å³ per atom, and is listed with 14 atoms in its primitive cell. On its own mesh of k-points, that structure's gap is zero in r²SCAN. The Materials Project or the COD lists a sample in that space group.", "The relaxed crystal is itself among the listed phases, one built by analogy with a form of Ca₃CrN₃.", "The magnetic order is undecided, since the lowest states are too close to rank with confidence. DFT often gives a metal weak moments that the real one lacks, so this one's may not be real."]}, "run_times": {"relaxation_and_ground_state": ["The learned potential PET-OMat, first guess at the structure, which DFT may not use (14 atoms): 10 s on 4 vCPUs (AMD EPYC).", "r²SCAN single point, 5 runs (14 atoms): from 15 s (120 k-points, light settings) to 61 s (90 k-points, spin-polarised, light settings) on 4 vCPUs (Intel Xeon), summing to 3.0 min.", "r²SCAN single point, 18 runs: from 9 s (14 atoms, 120 k-points, spin-polarised, light settings) to 55 s (28 atoms, 64 k-points, spin-polarised, light settings) on 16 vCPUs, summing to 6.8 min.", "r²SCAN relaxation, 5 runs: from 13 s (14 atoms, 128 k-points, 5 steps) to 74 s (28 atoms, 64 k-points, spin-polarised, 5 steps) on 16 vCPUs, summing to 3.5 min.", "r²SCAN single point with band energies (28 atoms, 144 k-points, bands at 125 k-points, spin-polarised): 1.9 min on 16 vCPUs (Intel Xeon).", "Together these used 3.5 vCPU-hours."]}}